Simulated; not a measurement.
{"formula": "MnWO4", "space_group": "C2/c", "property": "refractive index and optical absorption", "method": {"name": "r²SCAN+U by independent particles, moved to HSE06's gap, without excitons, local fields, phonons or spin–orbit coupling", "program": "dft", "known_error": "We have no test on magnets, and in our tests on 54 other crystals with direct gaps over 1.2 eV, it missed the refractive index measured below the gap by 3% on average."}, "notes": ["In a magnet one shift for all transitions is crude, and those within an ion's own shell, which colour many such crystals, are missing. If p, d or f levels of W form a band edge, spin–orbit coupling mixes them, which can brighten a weak or forbidden transition, though not one that parity forbids, and can shrink the spread between polarisations.", "The onsets share the error of HSE06's gap. In our tests on 44 magnetic insulators of 3d metals, HSE06 missed the measured gap, mostly an edge of absorption, by 0.7 eV on average, and was usually too wide.", "The remaining notes are on the crystal's structure and ground state.", "In our tests on oxides of divalent Mn or Ni, the gap in r²SCAN with a U was mostly too narrow, by up to 1.8 eV.", "r²SCAN+U can choose the wrong magnetic order, or give one to a crystal that really has none."], "caution": "The crystal's structure or ground state is in some doubt; see the notes after the results.", "values": {"refractive_index_at_long_wavelengths": 2.19, "electronic_permittivity": 4.79, "refractive_index_at_589_nm": 2.27, "refractive_index_at_589_nm_by_polarisation": {"along b": 2.12, "perpendicular to the ab plane": 2.26, "along a": 2.42}, "birefringence_at_long_wavelengths": 0.245, "birefringence_at_589_nm": 0.293, "abbe_number": 18, "onset_of_direct_absorption_at_1_per_μm_eV": 3.36, "onset_above_band_gap_eV": 0.07, "onset_of_direct_absorption_at_10_per_μm_eV": 3.83, "direct_absorption_at_589_nm_per_μm": 0, "efficiency_of_an_ideal_solar_cell_0.5_μm_thick_by_direct_absorption_percent": 1.8}, "measured": ["Measured on MnWO4 (monoclinic wolframite-type, P2/c): electronic permittivity 5.59 (single crystal, along a, 10 K, polarized infrared reflectivity).", "Measured on MnWO4 (monoclinic wolframite-type, P2/c): electronic permittivity 5.48 (single crystal, along b, 10 K, polarized infrared reflectivity).", "Measured on MnWO4 (monoclinic wolframite-type, P2/c): electronic permittivity 6.25 (single crystal, along c, 10 K, polarized infrared reflectivity).", "Measured on MnWO4 (huebnerite, P2/c): refractive index 2.22 (at 589 nm).", "Measured on MnWO4 (P2/c): refractive index 2.24 (at 589 nm, mean index, averaged over directions).", "Measured on MnWO4 (hübnerite, P2/c): size of the birefringence 0.13 (single crystal, at 589 nm)."], "structure": {"cell": {"a": 11, "b": 5.729, "c": 4.93, "beta": 113.23}, "sites": [["Mn", "4c", 0.25, 0.25, 0], ["W", "4e", 0, 0.1915, 0.25], ["O", "8f", 0.1017, 0.0973, 0.6478], ["O", "8f", 0.1228, 0.3764, 0.2141]], "relaxed_in": "r²SCAN+U (U = 1.7 eV on Mn and 3 eV on W)", "starting_structure": "a calculated one from the Open Quantum Materials Database"}, "ground_state": {"method": "r²SCAN+U", "program": "dft", "energy_above_hull_meV_per_atom": 66, "magnetic_order": "antiferromagnetic"}, "notes_on_the_results": {"notes": ["Every transition is moved up by 0.82 eV, which makes the least direct gap 3.34 eV, as in HSE06. The band gap in HSE06 is 3.28 eV, and without phonons nothing is absorbed between the two.", "The transition across r²SCAN+U's least direct gap is weak: its Kane energy 2|p|²/m is 0.08 eV, as a mean over polarisations. The first transition at that point whose mean Kane energy is 1 eV or more lies 2.87 eV higher.", "Some polarisation reaches 1 per μm at 3.34 eV, and at 3.58 eV all of them do, a spread of 0.24 eV. The first polarisation lies at 14° from a and the last at 20° from b, 90° apart.", "Up to 10 eV, the mean ε₂, smoothed by 0.1 eV, has peaks of 2.6 at 4.2 eV and 5.9 at 6.4 eV.", "The remaining notes are on the crystal's structure and ground state.", "The crystal lies 66 meV per atom above another structure of this formula, a measured one (COD 9013908) in space group P2/c."]}, "run_times": {"this_property": ["HSE06 single point with band energies (24 atoms, 30 k-points, bands at 9 k-points, spin-polarised): 61 s on 16 vCPUs (AMD EPYC).", "r²SCAN+U single point with independent-particle optics (24 atoms, 168 k-points, 211 bands, k·p interpolation between the k-points, spin-polarised): 2.9 min on 16 vCPUs (AMD EPYC).", "r²SCAN+U single point with independent-particle optics (24 atoms, 168 k-points, 1 k-point for the optics, 76 empty bands, spin-polarised): 2.0 min on 16 vCPUs (AMD EPYC).", "Together these used 95 vCPU-minutes."]}}